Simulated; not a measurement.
{"formula": "Ta3W", "space_group": "R-3m", "property": "electric field gradients and quadrupole couplings", "method": {"name": "r²SCAN", "program": "dft", "known_error": "In our tests on 74 crystals, 83 quadrupole couplings of various elements lay typically 10% from the measured ones, and within 25% four times in five, though small ones can be far off."}, "notes": ["The gradients are for atoms at rest. Vzz is the tensor's principal value of largest size. A coupling is the size of eQVzz/h, for the isotope's tabulated quadrupole moment Q (Stone, IAEA, INDC(NDS)-0833, 2021).", "Spin–orbit coupling is left out, which can move the gradients at and beside Ta and W. In our tests it moved some heavy elements' by next to nothing, and Bi's in Bi₂Se₃ by over half.", "We haven't compared a gradient at W with measurement, so the known error doesn't cover it."], "caution": "Some of these results are doubtful; see the notes after them.", "structure": {"cell": {"a": 9.216, "c": 2.836}, "sites": [["Ta", "9d", 0.5, 0, 0.5], ["W", "3b", 0, 0, 0.5]], "relaxed_in": "r²SCAN", "starting_structure": "a calculated one from the Alexandria database"}, "values": {"sites": {"Ta": {"Vzz_1e21_V_per_m2": -7.72, "asymmetry": 0.1, "Vzz_axis": "towards a neighbouring W", "isotope": "181Ta", "quadrupole_coupling_size_MHz": 592, "highest_NQR_line_MHz": 127}, "W": {"Vzz_1e21_V_per_m2": -5.28, "asymmetry": 0.0}}}, "ground_state": {"method": "r²SCAN", "program": "dft", "energy_above_hull_meV_per_atom": 36, "magnetic_order": "none"}, "notes_on_the_results": {"notes": ["Among the atoms of Ta, Vzz lies along 3 different directions.", "By Löwdin's projections, Ta's d orbitals hold 4.14 electrons, and dxy + dx²−y² − (dxz + dyz)/2 − dz² is +0.03, with z along the axis of Vzz. These counts move charge from anions to cations, so they compare only between sites with like neighbours, and to about 0.03 electron. A positive imbalance makes Vzz more positive, but uneven p orbitals, which aren't counted, often outweigh it.", "At W, a coarser mesh of k-points may change the gradient by up to a quarter, or by 0.04 × 10²¹ V/m² where it is small.", "The remaining notes are on the crystal's structure and ground state.", "The crystal lies 36 meV per atom above another structure of this formula, one from Alexandria in space group Immm."]}, "run_times": {"this_property": ["r²SCAN single point with electric field gradients (4 atoms, 13,824 k-points): 15 s on 16 vCPUs (AMD EPYC).", "r²SCAN single point with electric field gradients (4 atoms, 5,832 k-points): 19 s on 4 vCPUs (AMD EPYC).", "r²SCAN single point (4 atoms, 3,456 k-points): 20 s on 4 vCPUs (AMD EPYC).", "Together these used 6.6 vCPU-minutes."]}}